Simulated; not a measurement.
{"step": "Rh(acac)(CO)* → Rh(acac)* + CO*", "abbreviations": {"acac": "acetylacetonate, C5H7O2"}, "face": "Rh(211)", "about": "Part of a network of reactions for the thermal atomic layer deposition of Rh on itself. The slab was cut from the crystal at rev-vdW-DF2's lattice (a = 3.811 Å), and is 8.4 Å thick, with its lowest 50% of atoms held. It has (111) terraces three atoms wide, between (100) steps. In rev-vdW-DF2's tests of this slab with Cl, CO and an adatom, a finer k-mesh than the energies' moved an energy of adsorption by up to 0.02 eV (1.3%), a wider cell (where the site was the same) by 0.006 eV (0.4%), and more held layers by 0.03 eV (1.7%), where the percentages are of those energies' mean size. The clean slab has no moment in rev-vdW-DF2, but r²SCAN+rVV10 has a magnetic state that is 2 meV an atom lower, which isn't used.", "method": "Plane-wave PAW DFT in our DFT code. rev-vdW-DF2 made the structures and vibrations, from starts that learned potentials proposed, and r²SCAN+rVV10, optB88-vdW and RPBE are single points on those structures. optB88-vdW is close kin to rev-vdW-DF2, so their agreement shows little, and RPBE has no dispersion, so it binds large fragments too weakly. A star marks what is adsorbed. Each fragment is alone in its cell on a clean face, where a film that grows is crowded and rough. Energies are electronic, with no zero-point energy unless they say so. The slab is Rh120, with its lowest 60 atoms held, in a cell of 1.78 nm² by 25 Å, with a dipole correction. Its k-mesh is 2×2 shifted for structures and 2×2 shifted for energies, which are extrapolated from a Gaussian smearing of 0.2 eV. Each energy had a search for lower electronic states. rev-vdW-DF2's also tested for a magnet, and the other methods have spin only where it found one. Wavenumbers are with the slab held still, so by the reduced mass the stretch of a bond to one of its atoms is too low, by up to about half where that atom is much the lighter. Reactants and products are each at their lowest found, and apart, from runs that aren't among those timed here. Atoms count as bonded within 1.22 times the sum of their covalent radii plus 0.1 Å, and hollows of different stacking aren't told apart.", "search": "The learned potential PET-MAD began 18 scans and 40 guesses with the bonds half made, and refined the lowest, which it also tried at 24 other places. Another learned potential climbed from 32 copies of the lowest tops. DFT tried 3 of the lowest paths, and a lower one may exist. Moves between sites and conformers are taken to be faster than the step. One calculator jumped between all these structures, which is the likely cause of any warning on its trajectory's energy.", "known_errors": ["Against 15 barriers of small molecules on Ru, Rh, Ir and NiAl, derived from measurements (three are those of functionals that match molecular beams, one of them RPBE), the mean absolute error was 0.41 eV (46% of the mean size) in rev-vdW-DF2, 0.50 (55%) in r²SCAN+rVV10, 0.35 (39%) in optB88-vdW and 0.16 (18%) in RPBE. On average rev-vdW-DF2 put the 7 from the gas 0.56 eV (77%) too low, the 5 splittings on the surface 0.29 eV (31%) too low and the 3 recombinations 0.28 eV (22%) too high. In rev-vdW-DF2, 29 differences between them of over 0.2 eV (0.87 on average) were 58% off, and 86% had the right sign. So rev-vdW-DF2 missed our pass mark (0.2 eV and 25%, with differences under 50% off and 85% right in sign). RPBE met it. Trends between faces are barely tested. No measured case had a halogen, a precursor or a large ligand, or was on Mo or a silicide.", "In all 26 whole reactions that were checked against tabulated enthalpies (of metal halides, carbonyls and RuO₄), all four methods put the way from the gaseous precursor to the film too far uphill, by a mean 1.6 to 1.9 eV a molecule (47% to 57% of the mean size). Their spread doesn't show this error, and how it's shared among the steps is unknown.", "A random 162 steps were searched again on PET-MAD alone, about three times as hard and from another seed. In rev-vdW-DF2 its top was over 0.1 eV lower (about 14% of a typical barrier) in 24, and that much higher in 11. Only 10 of the lower ones were converged saddles that lead to the products, and those were at most 0.5 eV lower.", "As a test of the program alone, VASP made r²SCAN+rVV10 single points on the same structures for 1099 steps of smaller fragments without spin. Its barriers differed from our DFT code's by a mean 0.004 eV (0.6% of their mean size), and by at most 0.03."], "outcome": "The top is a saddle that was converged on DFT's forces, with a negative curvature along its mode. DFT relaxations from its two sides gave the structures before and after it. Those could stop at 0.05 eV/Å, so either may be a shelf and no true minimum.", "top_above_the_reactants_eV": {"rev-vdW-DF2": 0.32, "r²SCAN+rVV10": 0.31, "optB88-vdW": 0.38, "RPBE": 0.51, "range": "0.20 eV, 53% of their mean size (0.07 eV without RPBE)"}, "reaction_energy_eV": {"rev-vdW-DF2": -0.21, "r²SCAN+rVV10": -0.25, "optB88-vdW": -0.17, "RPBE": -0.18, "range": "0.08 eV, 40% of their mean size (0.08 eV without RPBE)", "signs": "agree"}, "rates": {"about": "By transition-state theory, at kT/h over the highest in free energy of the top and the two sides, with no tunnelling, diffusion or count of equivalent paths. Where two fragments meet, a constant is per site, and is to be multiplied by both coverages. The adsorbate's atoms vibrate harmonically on a rigid slab, with imaginary modes and those under 50 cm⁻¹ raised to that, which understates the entropy of what is loosely bound.", "°C": [200, 300, 400], "forward": {"rev-vdW-DF2_zero_point_change_to_the_top_eV": -0.01, "rev-vdW-DF2_prefactor_over_the_top_at_300_°C_per_s": "1.0e+12", "log10_rate_constant_per_s": {"rev-vdW-DF2": [8.7, 9.3, 9.7], "r²SCAN+rVV10": [8.8, 9.4, 9.8], "optB88-vdW": [8.1, 8.8, 9.3], "RPBE": [6.7, 7.6, 8.3], "range": [2.1, 1.8, 1.5], "range_without_RPBE": [0.7, 0.6, 0.5]}}, "backward": {"rev-vdW-DF2_zero_point_change_to_the_top_eV": -0.03, "rev-vdW-DF2_prefactor_over_the_top_at_300_°C_per_s": "4.3e+12", "log10_rate_constant_per_s": {"rev-vdW-DF2": [7.3, 8.3, 8.9], "r²SCAN+rVV10": [6.9, 8.0, 8.7], "optB88-vdW": [7.0, 8.0, 8.8], "RPBE": [5.6, 6.9, 7.7], "range": [1.7, 1.4, 1.2], "range_without_RPBE": [0.4, 0.3, 0.2]}}}, "in_rev-vdW-DF2": {"apart": {"Rh(acac)(CO)*": "Rh to 5 Rh; C to 1 Rh (×3); O to 1 Rh", "Rh(acac)*": "Rh to 5 Rh; C to 1 Rh (×2); O to 1 Rh", "CO*": "C to 2 Rh"}, "along_the_path": {"before": {"eV_against_the_top_on_the_structures_mesh": 0.0, "parting_Rh1–C16_Å": 2.12, "bonded": "Rh to 5 Rh; C to 1 Rh (×2); O to 1 Rh; C to 2 Rh"}, "top": {"eV_against_the_top_on_the_structures_mesh": 0.0, "parting_Rh1–C16_Å": 2.21, "bonded": "Rh to 5 Rh; C to 1 Rh (×2); O to 1 Rh; C to 2 Rh"}, "after": {"eV_against_the_top_on_the_structures_mesh": -0.18, "parting_Rh1–C16_Å": 2.98, "bonded": "Rh to 5 Rh; C to 1 Rh (×2); O to 1 Rh; C to 3 Rh"}}, "at_the_top": {"bonds_to_the_slab_Å": {"Rh1–Rh(s)": [2.57, 2.62, 2.64, 2.69, 2.83], "C6–Rh(s)": [2.15], "O7–Rh(s)": [2.16], "C8–Rh(s)": [2.19], "C16–Rh(s)": [2.06, 2.12]}, "own_bonds_Å": {"C2–C6": 1.51, "Rh1–O7": 2.16, "C6–O7": 1.36, "C6–C8": 1.45, "C8–C10": 1.45, "C10–C11": 1.5, "Rh1–O15": 2.08, "C10–O15": 1.27, "Rh1–C16": 2.21, "C16–O17": 1.2}, "bader_charge_e": -0.44, "bader_charges_e": {"Rh1": 0.47, "C2": 0.03, "C6": 0.52, "O7": -0.97, "C8": -0.12, "C10": 0.82, "C11": 0.0, "O15": -1.06, "C16": 0.7, "O17": -1.06}, "work_function_eV": {"clean": 5.14, "with_it": 4.82}, "d_band_centre_of_the_bonded_atoms_when_clean_eV": -1.78, "largest_move_of_a_slab_atom_Å": 0.13, "wavenumbers_cm-1": "65i 51 63 75 84 101 113 141 159 166 188 197 203 228 252 270 296 318 321 382 398 500 530 581 633 810 854 895 976 990 992 999 1128 1193 1235 1333 1346 1382 1406 1408 1421 1426 1481 1672 2919 2924 2978 2998 3028 3046 3058", "structure_Å": "Rh1 0.00 0.00 0.83; C2 -3.74 -1.30 2.62; H3 -4.38 -0.58 2.08; H4 -4.16 -2.31 2.52; H5 -3.73 -1.01 3.69; C6 -2.33 -1.24 2.09; O7 -1.82 0.02 2.00; C8 -1.48 -2.42 2.23; H9 -2.00 -3.30 2.60; C10 -0.05 -2.43 2.41; C11 0.62 -3.66 2.94; H12 -0.09 -4.41 3.31; H13 1.32 -3.38 3.75; H14 1.23 -4.11 2.13; O15 0.71 -1.45 2.14; C16 1.56 1.57 0.96; O17 1.68 1.76 2.14; Rh(s) -0.24 1.19 -1.43; Rh(s) 0.33 -1.48 -1.39; Rh(s) 2.19 0.28 -0.60; Rh(s) -1.89 -1.98 0.12; Rh(s) -2.40 0.78 0.07; Rh(s) 1.63 2.91 -0.59"}}, "notes": ["Whatever has over nine atoms other than H is in a wider cell than the rest. Each energy is taken against its own cell's clean slab."], "run_times": ["a search for a fragment's poses with the learned potential PET-MAD (137 atoms): 1,156 s on 16 vCPUs (AMD EPYC).", "a search for a step's saddles with the learned potential PET-MAD (137 atoms): 1,266 s on 16 vCPUs (AMD EPYC).", "rev-vdW-DF2 search for a saddle and its ends in our DFT code, with the learned potential PET-MAD choosing the steps (137 atoms): 2,174 s on 16 vCPUs (AMD EPYC).", "rev-vdW-DF2 relaxation of a slab in our DFT code (120 atoms): 124 s on 16 vCPUs (AMD EPYC).", "rev-vdW-DF2 single point on a slab in our DFT code, with a search for lower electronic states, 3 runs (120 to 137 atoms): 351 to 678 s each on 16 vCPUs (AMD EPYC, Intel Xeon).", "r²SCAN+rVV10 single point on a slab in our DFT code, with a search for lower electronic states, 2 runs (120 to 137 atoms): 295 to 351 s each on 16 vCPUs (AMD EPYC).", "optB88-vdW single point on a slab in our DFT code, with a search for lower electronic states, 2 runs (120 to 137 atoms): 85 to 105 s each on 16 vCPUs (AMD EPYC).", "RPBE single point on a slab in our DFT code, with a search for lower electronic states, 2 runs (120 to 137 atoms): 174 to 263 s each on 16 vCPUs (Intel Xeon).", "searches for saddles and their ends with a learned potential, and not DFT (137 atoms): 55 s on one shared H100.", "rev-vdW-DF2 force constants of an adsorbate by finite differences in our DFT code, 3 runs (137 atoms): 1,468 to 2,632 s each on 16 vCPUs (AMD EPYC, Intel Xeon)."]}